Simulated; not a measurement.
{"step": "AlO* → Al* + O*", "face": "Ru(0001)", "about": "Part of a network of reactions for the thermal atomic layer deposition of Ru on itself. The slab was cut from the crystal at rev-vdW-DF2's lattice (a = 2.711, c = 4.276 Å), and is 6.4 Å thick, with its lowest 50% of atoms held. In rev-vdW-DF2's tests of this slab with Cl, CO and an adatom, a finer k-mesh than the energies' moved an energy of adsorption by up to 0.01 eV (0.5%), a wider cell (where the site was the same) by 0.01 eV (0.6%), and more held layers by 0.07 eV (3.3%), where the percentages are of those energies' mean size.", "method": "Plane-wave PAW DFT in our DFT code. rev-vdW-DF2 made the structures and vibrations, from starts that learned potentials proposed, and r²SCAN+rVV10, optB88-vdW and RPBE are single points on those structures. optB88-vdW is close kin to rev-vdW-DF2, so their agreement shows little, and RPBE has no dispersion, so it binds large fragments too weakly. A star marks what is adsorbed. Each fragment is alone in its cell on a clean face, where a film that grows is crowded and rough. Energies are electronic, with no zero-point energy unless they say so. The slab is Ru64, with its lowest 32 atoms held, in a cell of 1.02 nm² by 22.5 Å, with a dipole correction. Its k-mesh is 2×2 shifted for structures and 3×3 shifted for energies, which are extrapolated from a Gaussian smearing of 0.2 eV. Each energy had a search for lower electronic states. rev-vdW-DF2's also tested for a magnet, and the other methods have spin only where it found one. Wavenumbers are with the slab held still, so by the reduced mass the stretch of a bond to one of its atoms is too low, by up to about half where that atom is much the lighter. Reactants and products are each at their lowest found, and apart, from runs that aren't among those timed here. Atoms count as bonded within 1.22 times the sum of their covalent radii plus 0.1 Å, and hollows of different stacking aren't told apart.", "search": "The learned potential PET-MAD began 18 scans and 40 guesses with the bonds half made, and refined the lowest, which it also tried at 24 other places. Another learned potential climbed from 32 copies of the lowest tops. DFT tried 2 of the lowest paths, and a lower one may exist. Moves between sites and conformers are taken to be faster than the step. One calculator jumped between all these structures, which is the likely cause of any warning on its trajectory's energy.", "known_errors": ["Against 15 barriers of small molecules on Ru, Rh, Ir and NiAl, derived from measurements (three are those of functionals that match molecular beams, one of them RPBE), the mean absolute error was 0.41 eV (46% of the mean size) in rev-vdW-DF2, 0.50 (55%) in r²SCAN+rVV10, 0.35 (39%) in optB88-vdW and 0.16 (18%) in RPBE. On average rev-vdW-DF2 put the 7 from the gas 0.56 eV (77%) too low, the 5 splittings on the surface 0.29 eV (31%) too low and the 3 recombinations 0.28 eV (22%) too high. In rev-vdW-DF2, 29 differences between them of over 0.2 eV (0.87 on average) were 58% off, and 86% had the right sign. So rev-vdW-DF2 missed our pass mark (0.2 eV and 25%, with differences under 50% off and 85% right in sign). RPBE met it. Trends between faces are barely tested. No measured case had a halogen, a precursor or a large ligand, or was on Mo or a silicide.", "In all 26 whole reactions that were checked against tabulated enthalpies (of metal halides, carbonyls and RuO₄), all four methods put the way from the gaseous precursor to the film too far uphill, by a mean 1.6 to 1.9 eV a molecule (47% to 57% of the mean size). Their spread doesn't show this error, and how it's shared among the steps is unknown.", "A random 162 steps were searched again on PET-MAD alone, about three times as hard and from another seed. In rev-vdW-DF2 its top was over 0.1 eV lower (about 14% of a typical barrier) in 24, and that much higher in 11. Only 10 of the lower ones were converged saddles that lead to the products, and those were at most 0.5 eV lower.", "As a test of the program alone, VASP made r²SCAN+rVV10 single points on the same structures for 1099 steps of smaller fragments without spin. Its barriers differed from our DFT code's by a mean 0.004 eV (0.6% of their mean size), and by at most 0.03."], "outcome": "The top is a saddle that was converged on DFT's forces, with a negative curvature along its mode. DFT relaxations from its two sides gave the structures before and after it. Those could stop at 0.05 eV/Å, so either may be a shelf and no true minimum.", "top_above_the_reactants_eV": {"rev-vdW-DF2": 0.37, "r²SCAN+rVV10": 0.42, "optB88-vdW": 0.39, "RPBE": 0.39, "range": "0.05 eV, 13% of their mean size (0.05 eV without RPBE)"}, "reaction_energy_eV": {"rev-vdW-DF2": -0.17, "r²SCAN+rVV10": -0.26, "optB88-vdW": -0.13, "RPBE": -0.13, "range": "0.13 eV, 75% of their mean size (0.13 eV without RPBE)", "signs": "agree"}, "rates": {"about": "By transition-state theory, at kT/h over the highest in free energy of the top and the two sides, with no tunnelling, diffusion or count of equivalent paths. Where two fragments meet, a constant is per site, and is to be multiplied by both coverages. The adsorbate's atoms vibrate harmonically on a rigid slab, with imaginary modes and those under 50 cm⁻¹ raised to that, which understates the entropy of what is loosely bound.", "°C": [200, 300, 400], "forward": {"rev-vdW-DF2_zero_point_change_to_the_top_eV": -0.01, "rev-vdW-DF2_prefactor_over_the_top_at_300_°C_per_s": "2.4e+12", "log10_rate_constant_per_s": {"rev-vdW-DF2": [8.6, 9.3, 9.8], "r²SCAN+rVV10": [8.0, 8.8, 9.3], "optB88-vdW": [8.4, 9.1, 9.6], "RPBE": [8.3, 9.1, 9.6], "range": [0.6, 0.5, 0.5], "range_without_RPBE": [0.6, 0.5, 0.5]}}, "backward": {"rev-vdW-DF2_zero_point_change_to_the_top_eV": -0.03, "rev-vdW-DF2_prefactor_over_the_top_at_300_°C_per_s": "5.9e+12", "log10_rate_constant_per_s": {"rev-vdW-DF2": [7.3, 8.3, 9.0], "r²SCAN+rVV10": [5.7, 7.0, 7.9], "optB88-vdW": [7.5, 8.4, 9.1], "RPBE": [7.4, 8.4, 9.1], "range": [1.8, 1.4, 1.2], "range_without_RPBE": [1.8, 1.4, 1.2]}}}, "in_rev-vdW-DF2": {"apart": {"AlO*": "Al to 3 Ru; O to 3 Ru", "Al*": "Al to 3 Ru", "O*": "O to 3 Ru"}, "along_the_path": {"before": {"eV_against_the_top_on_the_structures_mesh": -0.29, "parting_Al1–O2_Å": 1.81, "bonded": "Al to 3 Ru; O to 3 Ru"}, "top": {"eV_against_the_top_on_the_structures_mesh": 0.0, "parting_Al1–O2_Å": 2.34, "bonded": "Al to 3 Ru; O to 3 Ru"}, "after": {"eV_against_the_top_on_the_structures_mesh": -0.28, "parting_Al1–O2_Å": 3.24, "bonded": "Al to 3 Ru; O to 3 Ru"}}, "at_the_top": {"bonds_to_the_slab_Å": {"Al1–Ru(s)": [2.46, 2.47, 2.9], "O2–Ru(s)": [2.04, 2.07, 2.08]}, "own_bonds_Å": {"Al1–O2": 2.34}, "bader_charge_e": 0.08, "bader_charges_e": {"Al1": 1.06, "O2": -0.99}, "work_function_eV": {"clean": 5.3, "with_it": 4.95}, "d_band_centre_of_the_bonded_atoms_when_clean_eV": -1.46, "largest_move_of_a_slab_atom_Å": 0.1, "wavenumbers_cm-1": "157i 170 248 259 330 418", "structure_Å": "Al1 0.00 0.00 2.01; O2 2.23 -0.27 1.35; Ru(s) -1.83 -1.09 0.04; Ru(s) 0.90 -1.14 0.01; Ru(s) -0.50 1.35 0.02; Ru(s) 3.64 -1.09 0.08; Ru(s) 2.24 1.34 0.08"}}, "run_times": ["a search for a fragment's poses with the learned potential PET-MAD (66 atoms): 66 s on 16 vCPUs (AMD EPYC).", "a search for a step's saddles with the learned potential PET-MAD (66 atoms): 156 s on 16 vCPUs (Intel Xeon).", "rev-vdW-DF2 search for a saddle and its ends in our DFT code, with the learned potential PET-MAD choosing the steps (66 atoms): 346 s on 16 vCPUs (AMD EPYC).", "rev-vdW-DF2 relaxation of a slab in our DFT code (64 atoms): 29 s on 16 vCPUs (AMD EPYC).", "rev-vdW-DF2 single point on a slab in our DFT code, with a search for lower electronic states, 3 runs (64 to 66 atoms): 16 to 310 s each on 16 vCPUs (AMD EPYC).", "r²SCAN+rVV10 single point on a slab in our DFT code, with a search for lower electronic states, 2 runs (64 to 66 atoms): 130 to 422 s each on 16 vCPUs (AMD EPYC, Intel Xeon).", "optB88-vdW single point on a slab in our DFT code, with a search for lower electronic states, 2 runs (64 to 66 atoms): 32 to 114 s each on 16 vCPUs (AMD EPYC, Intel Xeon).", "RPBE single point on a slab in our DFT code, with a search for lower electronic states, 2 runs (64 to 66 atoms): 24 to 56 s each on 16 vCPUs (AMD EPYC, Intel Xeon).", "searches for saddles and their ends with a learned potential, and not DFT (66 atoms): 16 s on one shared H100.", "rev-vdW-DF2 force constants of an adsorbate by finite differences in our DFT code (66 atoms): 396 s on 16 vCPUs (Intel Xeon)."]}